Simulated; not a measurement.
{"formula": "Pd3Zn2Si", "space_group": "Cmmm", "property": "relaxed structure and formation energy", "method": {"name": "r²SCAN", "program": "our DFT code", "known_error": "On alloys and other crystals with few anions or none in our tests, it missed measured formation enthalpies by 0.05 eV per atom and volumes by 1.5% on average. Its competing phases and elements may have used any of our builds. Put on one zero, their energies agreed within 0.13 meV per atom in nine of ten, but about one magnetic run in fifty ended in another state."}, "notes": ["A learned potential took the relaxation's first steps, and DFT finished it. No distortion of lower symmetry was looked for, except any that an order of spins or orbitals brings, so the crystal may be unstable against one.", "The hull is built from a list of measured and predicted phases of these elements, in the same method. Most of those were relaxed by a learned potential and then loosely by DFT, which in a few left the potential's cell as it was.", "In our tests the cohesive energies of 22 transition metals missed by 0.4 eV per atom on average, and a compound carries its elements' errors in proportion.", "The states at the Fermi level are averaged over about 0.1 eV.", "A label such as Pd1 counts that element's sites, in the structure's order.", "The formation energy is relative to fcc Pd (ferromagnetic in r²SCAN, unlike the real metal; the moments lower that metal by about 10 meV per Pd atom), hcp Zn and diamond Si.", "Our list of phases has no other structure of this formula, so none was compared."], "structure": {"cell": {"a": 4.201, "b": 12.637, "c": 6.274}, "sites": [["Pd", "4k", 0, 0, 0.2563], ["Pd", "8n", 0, 0.3267, 0.2724], ["Zn", "2b", 0.5, 0, 0], ["Zn", "2c", 0.5, 0, 0.5], ["Zn", "4i", 0, 0.1665, 0], ["Si", "4j", 0, 0.1587, 0.5]], "relaxed_in": "r²SCAN", "before_relaxation": {"source": "a calculated one from the Alexandria database", "space_group": "Cmmm", "cell": {"a": 4.197, "b": 12.607, "c": 6.511}, "sites": [["Pd", "4k", 0, 0, 0.2564], ["Pd", "8n", 0, 0.3271, 0.2762], ["Zn", "2b", 0.5, 0, 0], ["Zn", "2c", 0.5, 0, 0.5], ["Zn", "4i", 0, 0.1678, 0], ["Si", "4j", 0, 0.1582, 0.5]]}}, "values": {"formation_energy_eV_per_atom": -0.518, "energy_above_hull_meV_per_atom": 50, "cohesive_energy_eV_per_atom": 3.84, "band_gap_eV": 0.0, "states_at_fermi_level_per_eV_per_atom": 0.34, "unenhanced_sommerfeld_coefficient_mJ_per_K2_per_mol_of_atoms": 0.8, "density_g_per_cm3": 9.54, "volume_Å3_per_atom": 13.88, "magnetic_order": "none", "dimensions_of_bonding": 3, "is_polar": false, "nearest_neighbours_Å": {"Pd–Si": 2.52, "Pd–Zn": 2.6}, "neighbours": {"Pd1": "2 Si at 2.52 Å, 6 Zn (2 at 2.60 and 4 at 2.65 Å) and 5 Pd (4 at 3.04 and 1 at 3.06 Å)", "Pd2": "3 Si (2 at 2.55 and 1 at 2.56 Å), 5 Zn at 2.61 to 2.78 Å and 5 Pd (3 at 2.86 and 2 at 3.04 Å)", "Zn1": "8 Pd (4 at 2.65 and 4 at 2.78 Å) and 4 Zn at 2.97 Å", "Zn2": "8 Pd (4 at 2.60 and 4 at 2.61 Å) and 4 Si at 2.90 Å", "Zn3": "8 Pd (4 at 2.65 and 4 at 2.71 Å) and 4 Zn (2 at 2.97 and 2 at 2.98 Å)", "Si": "8 Pd (2 at 2.52, 4 at 2.55 and 2 at 2.56 Å) and 2 Zn at 2.90 Å"}, "shortest_distances_of_other_pairs_Å": {"Si–Si": 3.12}, "lowest_mixture_of_other_formulas": [{"formula": "PdZn", "space_group": "P4/mmm", "share_of_atoms": 0.667, "formation_energy_eV_per_atom": -0.596, "structure_is_from": "the Materials Project"}, {"formula": "Pd2Si", "space_group": "P-62m", "share_of_atoms": 0.25, "formation_energy_eV_per_atom": -0.683, "structure_is_from": "the Materials Project"}, {"formula": "Si", "share_of_atoms": 0.083}], "energy_above_that_mixture_meV_per_atom": 50}, "repeats": [{"of": "relaxation and ground state", "report": ["VASP relaxed Pd₃Zn₂Si again in r²SCAN, from our DFT code's structure but with its own starting spins, with VASP's own PAW files and energies of the elements. Our DFT code's values are in brackets.", "It has space group Cmmm, with a = 4.220 Å (4.201 Å), b = 12.654 Å (12.637 Å), c = 6.248 Å (6.274 Å), and no atom shifted by more than 0.005 Å within the cell.", "Formation energy: −0.512 eV per atom (−0.518).", "Volume: 13.90 Å³ per atom (13.88).", "Gap: 0.00 eV (0.00)."], "run_times": {"this_calculation": ["The learned potential PET-OMat, finite-difference Hessian to precondition DFT's relaxation, 2 runs (12 atoms): 11 to 12 s each on 4 vCPUs (AMD EPYC)."]}}], "notes_on_the_results": {"notes": ["No lower state came from starting with parallel spins."]}, "run_times": {"relaxation_and_ground_state": ["The learned potential PET-MAD, first guess at the structure, which DFT may not use (12 atoms): 14 s on 4 vCPUs (AMD EPYC).", "Our DFT code, r²SCAN single point, 5 runs (12 atoms): from 9 s (192 k-points, light settings) to 22 s (540 k-points) on 4 vCPUs (AMD EPYC), summing to 80 s.", "Our DFT code, r²SCAN relaxation, 2 runs (12 atoms, 216 k-points): 8 s (2 steps) and 16 s (7 steps) on 16 vCPUs (AMD EPYC).", "Our DFT code, r²SCAN single point with band energies (12 atoms, 320 k-points, bands at 220 k-points): 15 s on 16 vCPUs (AMD EPYC).", "Together these used 17 vCPU-minutes."]}}